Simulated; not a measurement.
{"formula": "CaNi5Cu7", "space_group": "Imm2", "property": "orbital make-up of the electronic states", "method": {"name": "r²SCAN, with Löwdin's projections of the states", "program": "our DFT code", "known_error": "In our tests on 61 crystals, our DFT code and VASP agreed within 0.05 eV on a centre and 1 point on a share nine times in ten, but another choice of orbitals often changes a share by 10 to 60% of itself, and typically moves a centre by 0.1 eV, or by 0.3 for an early metal's d and 0.7 for a metal's p."}, "notes": ["Our DFT code projects the states on free atoms' orbitals, made orthogonal by Löwdin's method, and our own script averages over energy, so counts and shares are approximate.", "A shell's centre is the mean energy of the middle 80% of its filled states, over all its element's atoms, and its marks are the means around their 10% and 90% points. Its count includes its share of the bonds, so a formally empty shell has one too.", "Energies are from the Fermi level, and states are counted down to −12 eV. A shell may have gaps between its marks, so its centre is a mean and needn't be a level. Weight in a distant band can pull a mark far out, and the centre too.", "Densities of states are of both spins, and are converged to about 5%, except beside narrow peaks and in dips. Those at the Fermi level are averaged over about 0.1 eV, so beside a steep edge they take in its tail.", "The rest of the states lies in shells that aren't named, such as most elements' outer s, or in no orbital, as between the atoms. Most metals' empty p shells aren't projected on, so their neighbours' counts and shares take in part of that weight.", "The empty d shell of Ca is projected on for the shares, and not for the counts.", "The d shell of Ca is wide enough to take in part of the neighbours' states, so its weight at the Fermi level can be too high."], "caution": "The crystal's structure or ground state is in some doubt; see the notes after the results.", "structure": {"cell": {"a": 4.702, "b": 8.26, "c": 8.291}, "sites": [["Ca", "2a", 0, 0, 0], ["Ni", "2b", 0, 0.5, 0.2704], ["Ni", "8e", 0.2497, 0.2478, 0.7528], ["Cu", "2a", 0, 0, 0.3537], ["Cu", "2a", 0, 0, 0.6497], ["Cu", "2b", 0, 0.5, 0.7297], ["Cu", "4d", 0, 0.2759, 0.5023], ["Cu", "4d", 0, 0.3534, 0.0025]], "relaxed_in": "r²SCAN", "starting_structure": "a calculated one from the Alexandria database"}, "values": {"filled_shells": {"Ni 3d": {"electrons_per_atom": 9.0, "centre_eV": -1.68, "lower_mark_eV": -3.7, "upper_mark_eV": -0.5}, "Cu 3d": {"electrons_per_atom": 9.8, "centre_eV": -2.93, "lower_mark_eV": -4.2, "upper_mark_eV": -1.5}}, "states_at_the_fermi_level_per_eV_per_atom": 0.54, "mean_states_per_eV_per_atom_in_ranges_from_the_fermi_level": {"−1.5 to 0 eV": 1.62, "−0.3 to 0 eV": 0.72, "0 to 0.3 eV": 0.5, "0 to 1.5 eV": 0.39}, "shares_at_the_fermi_level_percent": {"Ni 3d": 64, "Cu 3d": 12, "Ca 3d": 2, "the rest": 22}, "states_at_the_fermi_level_per_eV_per_atom_of_its_element": {"Ca 3d": 0.13, "Ni 3d": 0.91, "Cu 3d": 0.12}}, "ground_state": {"method": "r²SCAN", "program": "our DFT code", "energy_above_hull_meV_per_atom": 36, "magnetic_order": "antiferromagnetic", "kind_of_order_is_decided_in_this_method": false}, "notes_on_the_results": {"notes": ["Within 1.5 eV of the Fermi level the density of states, per eV and atom and averaged over about 0.1 eV, is highest (2.27) at −0.95 eV. Within 1.5 eV of the Fermi level it is lowest (0.31) at +1.30 eV.", "The remaining notes are on the crystal's structure and ground state.", "The magnetic order is undecided, since the lowest states are too close to rank with confidence. Only some starts reach its moments, and DFT often gives such a metal moments that the real one lacks, so this one's may not be real."]}, "run_times": {"this_property": ["Our DFT code, r²SCAN single point with density of states, 4 runs (26 atoms, 1,350-point k-mesh for the density of states, spin-polarised): from 19 min (192 k-points) to 44 min (720 k-points) on 16 vCPUs (Intel Xeon), summing to 2.0 h.", "Of these, the runs added for the analysis of the shells (methods run: r²SCAN) used 15 vCPU-hours.", "Of these, the runs added for the analysis of the Fermi level (methods run: r²SCAN) used 17 vCPU-hours.", "A calculation may also rest on runs that weren't added for it."]}}